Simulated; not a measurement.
{"formula": "Cu2CdGeS4", "space_group": "Pmn2_1", "property": "the band gap in LAK, TASK, mTASK or HLE17, semilocal stand-ins for a hybrid", "method": {"name": "a meta-GGA made for gaps, starting from the crystal as relaxed in r²SCAN", "program": "VASP 6.6.1", "settings": {"functional": "TASK"}, "run_in": "TASK", "in_general": "Each meta-GGA is self-consistent on the ground state's structure and magnetic order, without spin–orbit coupling. Against measured gaps, our mean signed errors for s–p semiconductors and for insulators over 4.5 eV were: TASK +0.1 and −0.5 eV, mTASK +0.4 and +0.5, LAK −0.2 and −2.4, HLE17 −0.3 and −1.7, and r²SCAN −0.6 and −2.5. All were low for oxides with empty d shells, and TASK averaged −0.7 in oxides and fluorides. VASP gives the levels, and our own scripts find the band edges. Any check in GPAW calls Libxc through a wrapper of our own for LAK and HLE17, and makes some of its PAW files afresh."}, "values": {"band_gap_in_TASK_in_eV": 1.39, "excess_of_the_least_direct_gap_over_the_band_gap_in_TASK_in_eV": 0}, "structure": {"cell": {"a": 7.698, "b": 6.536, "c": 6.293}, "sites": [["Cu", "4b", 0.2494, 0.172, 0], ["Cd", "2a", 0, 0.3423, 0.498], ["Ge", "2a", 0, 0.6776, 0.9958], ["S", "2a", 0, 0.3451, 0.9027], ["S", "2a", 0, 0.7047, 0.3523], ["S", "4b", 0.2304, 0.8449, 0.863]], "relaxed_in": "r²SCAN", "starting_structure": "a measured one from the Crystallography Open Database"}, "notes_on_the_results": {"notes": ["Band gap in TASK, by VASP, on the structure that r²SCAN gave: 1.39 eV, direct, at Γ.", "Band gap in r²SCAN itself, by our DFT code in the ground state: 0.81 eV, direct, at Γ."]}, "run_times": {"this_calculation": ["VASP, TASK ground state and band-edge search (16 atoms, 72 k-points): 16 min on 16 vCPUs (AMD EPYC)."]}}